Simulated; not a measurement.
{"formula": "MgF2", "space_group": "P4_2/mnm", "property": "a dopant's or impurity's charge states, levels and formation energy", "of": {"defect": "Hf on Mg's site"}, "series": ["Guests on Mg's site in MgF2 (P4_2/mnm)", "Hf on Mg's site in different crystals"], "results": {"r²SCAN": {"method": {"name": "r²SCAN supercell at one k-point, searched from several starting structures in PBEsol, corrected for its size, and set against HSE06's band edges, with the energies of the states that are stable or nearly so from a larger supercell of 192 atoms", "program": "VASP 6.6.1 for the supercells and the alignment of the band edges, and our DFT code for the host's permittivities, gap in HSE06 and competing phases, with our own scripts for the search, the relaxations and the size correction", "known_error": "As it's run here, against 33 measured levels of 4d and 5d metals on a site (21 in Si or Ge), this method was 0.18 eV off on average, or 14% of the gap (35% at worst), and mostly too high, where guessing mid-gap is 26% off. Any that it didn't find in the gap (5) count as at its edge. That passed our mark. The tests of the method as it's run here weren't blind: the calculation, and our rules for which values count, were refined after results on those cases had been seen, though nothing was fitted to them. Formation energies were checked only for 8 interstitial 3d metals in Si, and were 0.43 eV (16%) from measured ones on average, and mostly too low.", "formation_energies": "They are VASP's, all raised by 0.14 eV, which is our DFT code's difference from it on single points at a charge of +2, each with its own elements. That is because VASP's PAW files here are lighter. At a charge of −1 the shifted energy still lies about 0.11 eV above our DFT code's."}, "values": {"host_band_gap_in_HSE06_eV": 9.47, "stable_charges": [2, 1, 0, -1], "transition_levels": [{"charges": "+2/+1", "above_valence_band_eV": 6.06, "below_conduction_band_eV": 3.4}, {"charges": "+1/0", "above_valence_band_eV": 8.38, "below_conduction_band_eV": 1.08}, {"charges": "0/-1", "above_valence_band_eV": 8.97, "below_conduction_band_eV": 0.49}], "formation_energy_with_fermi_level_at_valence_band_top_eV": {"+2": -10.61, "+1": -4.54, "0": 3.84, "-1": 12.81, "-2": 22.94}, "formation_energy_with_fermi_level_in_mid_gap_eV": -1.14, "growth_for_these_energies": {"favours_the_defect": "most", "chemical_potentials_from_elements_at_0_K_eV": {"Hf": 0.0, "Mg": -1.28}, "in_equilibrium_with": ["elemental Hf", "solid MgHfF₆ (structure by analogy)"]}, "unpaired_electrons": {"+2": 0, "+1": 1, "0": 2, "-1": 1}}, "bader_charges": {"method": "Bader's partition of r²SCAN's density in our DFT code, on VASP's structures and spins, in units of e. They are usually much smaller than formal charges.", "by_the_cell's_charge": {"+2": {"guest": 2.94, "atom_that_it_replaces": 1.8, "nearest_neighbours": [{"element": "F", "count": 6, "mean_charge": -0.8, "in_the_perfect_crystal": -0.9}]}, "+1": {"guest": 2.35, "atom_that_it_replaces": 1.8, "nearest_neighbours": [{"element": "F", "count": 6, "mean_charge": -0.84, "in_the_perfect_crystal": -0.9}]}, "0": {"guest": 1.78, "atom_that_it_replaces": 1.8, "nearest_neighbours": [{"element": "F", "count": 6, "mean_charge": -0.88, "in_the_perfect_crystal": -0.9}]}, "−1": {"guest": 1.05, "atom_that_it_replaces": 1.8, "nearest_neighbours": [{"element": "F", "count": 6, "mean_charge": -0.87, "in_the_perfect_crystal": -0.9}]}}}, "second_code": {"method": "Our DFT code repeated the stable states in r²SCAN as single points on VASP's structures and spins, with its own PAW files and its own energies of the elements. It then searched each for a lower electronic state, with the spin free and the atoms held. The structures, the band edges, any change in a larger supercell and any hydrogen-like estimate are taken from the first calculation, so those aren't checked.", "levels_above_valence_band": {"(+2/+1)": {"VASP_eV": 6.06, "dft_eV": 6.03, "difference_as_percent_of_the_gap": -0.3}, "(+1/0)": {"VASP_eV": 8.38, "dft_eV": 8.36, "difference_as_percent_of_the_gap": -0.3}, "(0/−1)": {"VASP_eV": 8.97, "dft_eV": 8.93, "difference_as_percent_of_the_gap": -0.5}}, "formation_energy_from_the_elements_in_mid_gap": {"VASP_eV": 0.0, "dft_eV": 0.14}, "search_by_charge": {"+2": "It found no state more than 0.05 eV lower.", "+1": "It found no state more than 0.05 eV lower.", "0": "It found no state more than 0.05 eV lower.", "−1": "It found no state more than 0.05 eV lower."}}, "g0w0": {"method": "Our DFT code ran G₀W₀ from r²SCAN, without spin–orbit coupling, on the host's own cell, with a k-mesh of 5×3×3, and on the defect's closed shells, with the supercell's 78 sites and one k-point. A closed shell's quasiparticle gives the level with the atoms held, and our own code corrects that for the cell's size, taking its charge as a point. VASP's energy of the relaxation that follows is added where an electron leaves, and subtracted where one arrives. A level that takes several electrons at once is the mean of its steps. These levels weren't converged in the cell's size or checked against measurements, and a d or f level can depend strongly on the functional from which G₀W₀ starts.", "host's_gap_eV": 12.54, "levels": {"(+2/+1)": {"r²SCAN's_level_as_percent_of_HSE06's_gap": 64, "G₀W₀'s_level_above_its_valence_band_eV": 7.87, "as_percent_of_its_gap": 63, "steps": [{"from_charge": 2, "to_charge": 1, "G₀W₀'s_level_with_the_atoms_held_eV": 9.7, "r²SCAN's_relaxation_energy_eV": 1.68, "change_in_a_larger_supercell_eV": -0.15}]}}}}, "HSE06": {"method": {"name": "HSE06 supercell at one k-point, with the atoms relaxed from where r²SCAN left them after a search in PBEsol, and also from where the other hybrid did, and corrected for its size, with r²SCAN's changes of energy in a larger supercell of 192 atoms", "program": "Our DFT code, after the semilocal runs in VASP 6.6.1, with our own scripts for the search, the relaxations and the size correction", "known_error": "As it's run here, against 33 measured levels of 4d and 5d metals on a site (21 in Si or Ge), this method was 0.12 eV off on average, or 10% of the gap (32% at worst), and mostly too high, where guessing mid-gap is 26% off. Any that it didn't find in the gap (6) count as at its edge. That passed our mark. The tests of the method as it's run here weren't blind: the calculation, and our rules for which values count, were refined after results on those cases had been seen, though nothing was fitted to them."}, "values": {"host_band_gap_eV": 9.47, "stable_charges": [2, 1, 0, -1], "transition_levels": [{"charges": "+2/+1", "above_valence_band_eV": 6.07, "below_conduction_band_eV": 3.4}, {"charges": "+1/0", "above_valence_band_eV": 8.47, "below_conduction_band_eV": 1.0}, {"charges": "0/-1", "above_valence_band_eV": 8.89, "below_conduction_band_eV": 0.57}], "capture_of_a_carrier": {"charge_before": 1, "captures": "hole", "zero_phonon_line_eV": 6.07, "relaxation_energy_eV": 1.62, "mean_phonon_energy_meV": 63, "huang_rhys_factor": 25.8, "classical_barrier_to_nonradiative_capture_eV": 3.06, "emission_peak_if_radiative_eV": 4.45, "emission_width_at_300_K_eV": 0.82}}}, "DD-RSH-CAM": {"method": {"name": "DD-RSH-CAM supercell at one k-point, with the atoms relaxed from where r²SCAN left them after a search in PBEsol, and also from where the other hybrid did, and corrected for its size, with r²SCAN's changes of energy in a larger supercell of 192 atoms", "program": "Our DFT code, after the semilocal runs in VASP 6.6.1, with our own scripts for the search, the relaxations and the size correction", "known_error": "As it's run here, against 31 measured levels of 4d and 5d metals on a site (21 in Si or Ge), this method was 0.17 eV off on average, or 13% of the gap (32% at worst), and mostly too high, where guessing mid-gap is 25% off. Any that it didn't find in the gap (6) count as at its edge. That passed our mark. It gave no value for 2 more. The tests of the method as it's run here weren't blind: the calculation, and our rules for which values count, were refined after results on those cases had been seen, though nothing was fitted to them."}, "values": {"host_band_gap_eV": 14.21, "stable_charges": [2, 1, 0, -1, -2], "transition_levels": [{"charges": "+2/+1", "above_valence_band_eV": 9.3, "below_conduction_band_eV": 4.91}, {"charges": "+1/0", "above_valence_band_eV": 11.85, "below_conduction_band_eV": 2.36}, {"charges": "0/-1", "above_valence_band_eV": 12.57, "below_conduction_band_eV": 1.65}, {"charges": "-1/-2", "above_valence_band_eV": 13.59, "below_conduction_band_eV": 0.62}], "capture_of_a_carrier": {"charge_before": 1, "captures": "hole", "zero_phonon_line_eV": 9.3, "relaxation_energy_eV": 1.79, "mean_phonon_energy_meV": 64, "huang_rhys_factor": 27.8, "classical_barrier_to_nonradiative_capture_eV": 7.88, "emission_peak_if_radiative_eV": 7.51, "emission_width_at_300_K_eV": 0.87}}}}, "formation_energy_from_the_elements_in_mid_gap": {"about": "The guest comes from its element at 0 K, and any atom that it replaces returns to its own, so no compound limits their chemical potentials. The Fermi level is in the middle of HSE06's gap, and each method has its own lowest charge there. The elements have r²SCAN's structures and magnetic orders in each method, but for weak moments and moves worth under 0.05 eV, and any change that r²SCAN found in a larger supercell is added in each. Unless it's noted otherwise, the r²SCAN and rev-vdW-DF2 values are VASP's, shifted by our DFT code's difference from it on single points in r²SCAN. The HSE06 value comes from the same code and supercells as its levels, with no dispersion forces. The rev-vdW-DF2 value comes from single points in VASP on r²SCAN's structures and spins, at each charge within 0.5 eV of the lowest in r²SCAN. HSE06's and rev-vdW-DF2's formation energies haven't been checked against measurements. HSE06's value rests on elemental Hf, and a hybrid is poorly suited to a metal with partly filled d bands.", "r²SCAN": {"program": "VASP, shifted towards our DFT code", "charge": 2, "energy_eV": 0.14}, "HSE06": {"program": "our DFT code", "charge": 2, "energy_eV": 0.09, "by_charge_with_fermi_level_at_valence_band_top_eV": {"+2": -9.38, "+1": -3.31, "0": 5.16, "−1": 14.05}}, "rev-vdW-DF2": {"program": "VASP, shifted towards our DFT code", "charge": 2, "energy_eV": 0.44}, "agreement": {"on_the_sign": "too near zero to tell", "spread_eV": 0.35, "spread_as_percent_of_the_mean_size": 157}}, "explaining_quantities": {"about": "These are for the first supercell, and the charges that came out stable, except those whose energy is only an estimate. Each functional relaxes from the last one's structure, and stops once it's predicted to gain under 8 meV more (16 in r²SCAN, after its first step), so distances may be a few hundredths of an Å off its own minimum, or still the last one's. One k-point can split bonds that should be equal, by as much as 6% for a soft centre in a narrow gap, and so a splitting of that size doesn't show a real distortion. A guest's move off its site may be false too. Orbitals are Kohn–Sham ones at the supercell's one k-point, which misses the band edges, and count from that functional's own valence-band top with no correction for the cell's charge, so they aren't transition levels. The nearest atoms needn't all be bonded.", "host_band_edges_on_r²SCAN's_structure_with_the_mean_potentials_aligned": {"r²SCAN": {"valence_band_top_eV": 0.0, "conduction_band_bottom_eV": 8.05}, "HSE06": {"valence_band_top_eV": -1.13, "conduction_band_bottom_eV": 8.34}}, "host_static_permittivity_in_r²SCAN_principal_values": [4.6, 5.4, 5.4], "r²SCAN": {"moments_and_shares": "within VASP's atomic spheres", "nearest_atoms_of_the_replaced_atom_Å": {"F": [1.98, 1.98, 1.99, 1.99, 1.99, 1.99]}, "by_charge": {"+2": {"no_atom_moved_in_this_functional": true, "nearest_atoms_Å": {"F": [1.98, 1.99, 1.99, 2.0, 2.0, 2.0]}, "guest_off_its_site_Å": 0.01, "largest_move_of_a_host_atom_Å": 0.17, "the_cell's_moment_μB": 0, "highest_filled_orbital": {"eV": -0.21, "percent_on_the_guest": 0}, "lowest_empty_orbital": {"eV": 6.1, "percent_on_the_guest": 88}}, "+1": {"nearest_atoms_Å": {"F": [2.03, 2.03, 2.12, 2.12, 2.13, 2.13]}, "guest_off_its_site_Å": 0.01, "largest_move_of_a_host_atom_Å": 0.18, "the_cell's_moment_μB": 1, "moment_on_the_guest_μB": 0.71, "highest_filled_orbital": {"eV": 6.03, "percent_on_the_guest": 88}, "lowest_empty_orbital": {"eV": 7.44, "percent_on_the_guest": 88}}, "0": {"nearest_atoms_Å": {"F": [2.08, 2.13, 2.16, 2.17, 2.21, 2.24]}, "guest_off_its_site_Å": 0.12, "largest_move_of_a_host_atom_Å": 0.5, "the_cell's_moment_μB": 2, "moment_on_the_guest_μB": 1.19, "highest_filled_orbital": {"eV": 7.24, "percent_on_the_guest": 85}, "lowest_empty_orbital": {"eV": 8.45, "percent_on_the_guest": 27}}, "-1": {"nearest_atoms_Å": {"F": [2.01, 2.16, 2.16, 2.18, 2.19, 2.38]}, "guest_off_its_site_Å": 0.41, "largest_move_of_a_host_atom_Å": 2.15, "the_cell's_moment_μB": 1, "moment_on_the_guest_μB": 0.59, "highest_filled_orbital": {"eV": 6.95, "percent_on_the_guest": 83}, "lowest_empty_orbital": {"eV": 8.26, "percent_on_the_guest": 88}}}}, "HSE06": {"moments_and_shares": "Hirshfeld's and Voronoi's, in our DFT code", "nearest_atoms_of_the_replaced_atom_Å": {"F": [1.98, 1.98, 1.99, 1.99, 1.99, 1.99]}, "by_charge": {"+2": {"nearest_atoms_Å": {"F": [1.99, 2.0, 2.0, 2.0, 2.0, 2.01]}, "guest_off_its_site_Å": 0.01, "largest_move_of_a_host_atom_Å": 0.17, "the_cell's_moment_μB": 0, "highest_filled_orbital": {"eV": -0.21, "percent_on_the_guest": 0}, "lowest_empty_orbital": {"eV": 7.79, "percent_on_the_guest": 64}}, "+1": {"nearest_atoms_Å": {"F": [2.03, 2.03, 2.11, 2.11, 2.12, 2.12]}, "guest_off_its_site_Å": 0.01, "largest_move_of_a_host_atom_Å": 0.16, "the_cell's_moment_μB": 1, "moment_on_the_guest_μB": 0.75, "highest_filled_orbital": {"eV": 6.85, "percent_on_the_guest": 65}, "lowest_empty_orbital": {"eV": 9.34, "percent_on_the_guest": 66}}, "0": {"nearest_atoms_Å": {"F": [2.11, 2.15, 2.17, 2.17, 2.2, 2.25]}, "guest_off_its_site_Å": 0.13, "largest_move_of_a_host_atom_Å": 0.51, "the_cell's_moment_μB": 2, "moment_on_the_guest_μB": 1.36, "highest_filled_orbital": {"eV": 7.97, "percent_on_the_guest": 57}, "lowest_empty_orbital": {"eV": 9.9, "percent_on_the_guest": 9}}, "-1": {"nearest_atoms_Å": {"F": [2.02, 2.15, 2.16, 2.19, 2.2, 2.38]}, "guest_off_its_site_Å": 0.41, "largest_move_of_a_host_atom_Å": 2.16, "the_cell's_moment_μB": 1, "moment_on_the_guest_μB": 0.68, "highest_filled_orbital": {"eV": 7.59, "percent_on_the_guest": 57}, "lowest_empty_orbital": {"eV": 9.86, "percent_on_the_guest": 62}}}}, "DD-RSH-CAM": {"moments_and_shares": "Hirshfeld's and Voronoi's, in our DFT code", "nearest_atoms_of_the_replaced_atom_Å": {"F": [1.99, 1.99, 1.99, 1.99, 1.99, 1.99]}, "by_charge": {"+2": {"nearest_atoms_Å": {"F": [1.98, 1.98, 1.99, 1.99, 2.0, 2.0]}, "guest_off_its_site_Å": 0.01, "largest_move_of_a_host_atom_Å": 0.18, "the_cell's_moment_μB": 0, "highest_filled_orbital": {"eV": -0.21, "percent_on_the_guest": 0}, "lowest_empty_orbital": {"eV": 12.88, "percent_on_the_guest": 62}}, "+1": {"nearest_atoms_Å": {"F": [2.03, 2.03, 2.1, 2.1, 2.12, 2.12]}, "guest_off_its_site_Å": 0.01, "largest_move_of_a_host_atom_Å": 0.16, "the_cell's_moment_μB": 1, "moment_on_the_guest_μB": 0.78, "highest_filled_orbital": {"eV": 8.25, "percent_on_the_guest": 68}, "lowest_empty_orbital": {"eV": 14.49, "percent_on_the_guest": 64}}, "0": {"nearest_atoms_Å": {"F": [2.14, 2.16, 2.16, 2.17, 2.24, 2.25]}, "guest_off_its_site_Å": 0.02, "largest_move_of_a_host_atom_Å": 0.33, "the_cell's_moment_μB": 2, "moment_on_the_guest_μB": 1.5, "highest_filled_orbital": {"eV": 10.0, "percent_on_the_guest": 66}, "lowest_empty_orbital": {"eV": 14.76, "percent_on_the_guest": 4}}, "-1": {"nearest_atoms_Å": {"F": [1.99, 2.15, 2.16, 2.2, 2.21, 2.35]}, "guest_off_its_site_Å": 0.35, "largest_move_of_a_host_atom_Å": 2.32, "the_cell's_moment_μB": 1, "moment_on_the_guest_μB": 0.73, "highest_filled_orbital": {"eV": 9.25, "percent_on_the_guest": 62}, "lowest_empty_orbital": {"eV": 14.9, "percent_on_the_guest": 48}}, "-2": {"nearest_atoms_Å": {"F": [2.16, 2.24, 2.25, 2.27, 2.27, 2.47]}, "guest_off_its_site_Å": 0.45, "largest_move_of_a_host_atom_Å": 2.28, "the_cell's_moment_μB": 2, "moment_on_the_guest_μB": 1.4, "highest_filled_orbital": {"eV": 10.36, "percent_on_the_guest": 67}, "lowest_empty_orbital": {"eV": 15.05, "percent_on_the_guest": 3}}}}}, "structure": {"host": {"relaxed_in": "r²SCAN", "relaxed_by": "our DFT code", "cell": {"a": 4.619, "c": 3.045}, "sites": [["Mg", "2a", 0, 0, 0], ["F", "4f", 0.303, 0.303, 0]], "starting_structure": "a measured one from the Crystallography Open Database"}, "defect_in_r²SCAN": {"supercell_vectors_Å": [[9.239, 0.0, -3.045], [0.0, 4.619, -9.134], [4.619, 9.239, 0.0]], "the_16_nearest_atoms_from_the_guest_by_charge_Å": {"+2": [["F", -1.4, -1.4, 0.01], ["F", 1.42, 1.39, 0.0], ["F", -0.9, 0.9, -1.53], ["F", -0.9, 0.9, 1.54], ["F", 0.92, -0.91, -1.53], ["F", 0.92, -0.91, 1.53], ["Mg", 0.01, 0.0, -3.21], ["Mg", 0.01, -0.01, 3.21], ["F", -1.35, 3.12, 0.01], ["F", 1.37, -3.14, 0.0], ["F", -3.16, 1.36, 0.01], ["F", 3.18, -1.37, -0.01], ["F", -1.38, -1.39, -3.0], ["F", 1.4, 1.38, 3.0], ["F", 1.42, 1.37, -3.0], ["F", -1.39, -1.38, 3.0]], "+1": [["F", 1.44, 1.43, -0.01], ["F", -1.44, -1.43, -0.01], ["F", 0.91, -0.91, 1.69], ["F", -0.91, 0.9, 1.69], ["F", -0.91, 0.9, -1.71], ["F", 0.91, -0.9, -1.71], ["Mg", -0.01, 0.0, 3.19], ["Mg", 0.0, 0.0, -3.22], ["F", -1.38, 3.16, 0.0], ["F", 1.37, -3.16, -0.02], ["F", 3.18, -1.37, -0.02], ["F", -3.18, 1.37, 0.0], ["F", 1.4, 1.4, 3.03], ["F", -1.42, -1.4, 3.03], ["Mg", 2.35, -2.33, 1.52], ["F", -1.41, -1.41, -3.05]], "0": [["F", 1.25, 1.65, -0.23], ["F", -1.51, -1.5, 0.02], ["F", 0.89, -0.88, -1.76], ["F", -1.1, 0.88, 1.65], ["F", 0.55, -1.25, 1.73], ["F", -0.91, 1.05, -1.75], ["Mg", -0.12, -0.02, 3.1], ["Mg", -0.09, 0.04, -3.2], ["F", 1.3, -3.21, -0.09], ["F", 3.16, -1.44, -0.05], ["Mg", 2.19, 2.3, 1.46], ["Mg", 2.19, -2.33, 1.47], ["F", -1.49, 3.2, -0.03], ["F", 1.29, 1.39, 3.04], ["F", -3.3, 1.4, -0.06], ["Mg", 2.26, -2.31, -1.59]], "-1": [["F", -0.72, 1.87, -0.1], ["F", 0.73, -1.35, -1.52], ["F", 0.71, -1.34, 1.55], ["F", -1.2, 0.37, -1.78], ["F", -1.18, 0.49, 1.79], ["F", -1.56, -1.8, 0.03], ["Mg", 2.07, 1.81, 1.49], ["Mg", 2.1, 1.83, -1.46], ["Mg", -0.12, -0.45, -3.13], ["Mg", -0.15, -0.42, 3.15], ["F", -3.29, 1.02, 0.03], ["Mg", -2.41, 2.01, -1.44], ["F", 1.25, 0.95, -3.15], ["F", 3.05, -1.78, 0.03], ["F", 1.23, 0.97, 3.18], ["Mg", -2.49, 2.04, 1.54]]}}}, "notes": {"on all the methods": ["Charges from +2 to −2 were calculated, in a supercell of 78 atoms whose images lie 9.7 Å apart. There, at one mean-value k-point, away from Γ, VASP relaxed 54 defect structures with PBEsol, and then, with r²SCAN, the best at each charge that the defect held. A relaxation stops, often at its first step in the second functional, once it is predicted to gain under 4 meV more in the first or 8 meV in the second (16 after its first step), and that gain is counted. One that runs out of steps may have up to 50 meV left. The size correction (after Kumagai and Oba) uses a static permittivity of 4.6 to 5.4 by axis. Of the structures in PBEsol, 24 began from random distortions, at charges of +2, +1, 0 and −1. Where PBEsol left other forms near the best there, the lowest few were relaxed in r²SCAN too. Last, three in PBEsol began from the best structure of a nearby charge. That stage, with its finds carried to nearby charges, lowered the first supercell's own state by 0.36 eV at −1 and 0.48 eV at −2.", "Only the nearest neighbours are listed, so longer bonds may be left out.", "Every value leaves out spin–orbit coupling, which in r²SCAN hardly changes the host's gap. It is strong in the 5d shell of Hf, so any level or spin that involves that shell is less sure.", "The host was relaxed with its symmetry kept. On a coarser k-mesh that both codes took, VASP's gap with the supercell's PAW files differs from our DFT code's in HSE06 by −0.035 eV (−0.4%), and in DD-RSH-CAM by −0.087 eV (−0.6%). The conduction-band bottom is set by our DFT code's gap, so depths below it from VASP's cells would change by as much against VASP's own.", "DD-RSH-CAM's share of exact exchange comes from the electronic permittivity in r²SCAN, and wasn't made self-consistent. Fitted to the screening in the random-phase approximation on r²SCAN's bands, its inverse range is 1.53 Å⁻¹.", "The search can still miss a lower structure. In 91 settled defects of a random sample, twelve further random starting structures at each charge that they held lowered the least energy at some Fermi level by over 0.1 eV in 11, in r²SCAN's first supercell. The median of those falls was 0.4 eV (17% of the gap), and the largest 1.9 eV. Counting unstable charges too, 27 of 424 states fell by over 0.1 eV. This record's values include no such further random structures.", "At a charge of −1 and −2, the stage with random starts replaced the search's earlier state, for a gain of under 0.5 eV. That earlier state didn't go on to any larger supercell or hybrid, where it could be the lower. ", "To scale any error here, 0.1 eV is 1.1% of this crystal's gap in HSE06. The tests and other runs of ours that the methods' notes cite mostly used earlier builds of the programs."], "on r²SCAN": ["Aligned by the mean electrostatic potential, HSE06's valence-band top lies 1.13 eV below r²SCAN's, and its conduction-band bottom 0.29 eV above r²SCAN's, whose gap is 8.05 eV with the supercell's settings. Unless it is said below, a deep level stays put while those edges move, so its depth changes by that edge's shift.", "With r²SCAN, VASP also relaxed the states that are stable or nearly so in a larger supercell, of 192 atoms whose images lie 13.1 Å apart, and corrected them likewise. That changed their energies by +0.15 eV at +2, 0.00 eV at +1, −0.04 eV at 0 and −0.01 eV at −1. The results include those changes, while the structures and the relaxation that follows a capture are the first cell's. Any other charge takes the change of the nearest one that was repeated. Counting from the valence-band top, the first cell alone gave (+2/+1) at 6.22 eV; (+1/0) at 8.43 eV; (0/−1) at 8.94 eV. A still larger cell might move (+2/+1) and the formation energy by up to as much again, either way.", "At a charge of +2, it has 6 F at 1.99 Å, where Mg had 6 F at 1.99 Å. At a charge of +1, with one unpaired electron and 90% of the atoms' spin on one Hf, it has 6 F at 2.03 to 2.13 Å, where Mg had 6 F at 1.99 Å. At a charge of 0, with two unpaired electrons and 87% of the atoms' spin on one Hf, it has 6 F at 2.08 to 2.24 Å, where Mg had 6 F at 1.99 Å. At a charge of −1, with one unpaired electron and 84% of the atoms' spin on one Hf, it has 6 F at 2.01 to 2.38 Å, where Mg had 6 F at 1.99 Å, and lies 0.4 Å off the site, and one F atom has moved 2.1 Å off its site.", "Of that relaxation, 0.72 eV is the correction for the cell's size, mostly for the ions' polarisation beyond it. The motion and its forces are only those within the cell. By the forces that set off that motion, the phonons' mean energy is 62 meV, and so the Huang–Rhys factor is 30. That makes the band 0.79 eV wide at half its height in the cold, and 0.87 eV at 300 K. The two states' parabolas cross 2.4 eV up, which is the classical barrier to capture without light. Any error in HSE06's gap passes into these energies. Stiff modes rule the phonons' mean energy, so the Huang–Rhys factor is a lower bound. This isn't the light of a transition within Hf's own d or f shells, which wasn't calculated. The hole is taken from its band's edge, though by this method it first traps itself in this crystal, by 1.42 eV, which would lower the zero-phonon line by as much. In our tests of an earlier version of this method in GaN, emission peaks were 0.15 to 0.9 eV too low, or 4 to 26% of its gap.", "Where Hf has a partly filled d or f shell, its levels are less sure, since r²SCAN misplaces such a shell.", "F₂ is taken as no richer than at 1000 K and 1 bar, and all else is at 0 K. With the Fermi level less than 5.30 eV above the valence-band top its energy is below zero, so it would form until it had pushed the Fermi level back.", "The size correction reaches 1.8 eV in the first supercell, so the energy at a charge of +2 is less sure. HSE06 often makes so wide a gap too narrow, by a few tenths of an eV or, in the widest, by over 2 eV, so levels may lie further from one edge or both than is given, and one just inside the true gap may be missed. The edges' error also passes into the formation energies of charged states, and of those with a shallow or localised carrier.", "The chemical potentials rest on energies at 0 K in r²SCAN, by our DFT code, of the elements, the host and any competing phases, each relaxed within its symmetry and searched for lower magnetic states in small cells. Those phases were picked from lists of known and predicted crystals by earlier calculations and learned potentials' estimates, so one may have been missed. Unmeasured cells that seem to be only the host with a little of the guest weren't counted.", "The potentials depend on a compound of which our lists have no measured structure. If it isn't really so stable, the defect would usually cost less."], "on HSE06": ["Our DFT code then relaxed the perfect cell and eight of the defect's structures in HSE06, on the same lattice. The perfect cell's atoms hardly moved. The valence-band top and the gap of 9.47 eV are HSE06's by our DFT code for the crystal's own cell, whose atoms were relaxed likewise, but on a k-mesh and with its symmetry kept. That hardly changed the gap.", "At each structure's end our DFT code searched for a lower electronic state, with the net spin free. The atoms were held in that search, so it can miss a state that is lower only once they have moved. For the states that count it found none more than 0.03 eV lower.", "At a charge of 0 the defect was also relaxed from the structure and spin that it has in DD-RSH-CAM, which gave no clearly lower state that it holds tightly. At a charge of −1 the defect was also relaxed from the structure and spin that it has in DD-RSH-CAM, which gave no clearly lower state that it holds tightly.", "With r²SCAN, VASP also relaxed the states that are stable or nearly so in a larger supercell, of 192 atoms whose images lie 13.1 Å apart, and corrected them likewise. That changed their energies by +0.15 eV at +2, 0.00 eV at +1, −0.04 eV at 0 and −0.01 eV at −1. HSE06 wasn't run in that cell, and its energies at those charges are given the same changes. A still larger cell might move a level by up to as much again, either way. Any other charge takes the change of the nearest one that was repeated.", "As the Fermi level rises through the gap, the defect's charge goes from +2 to +1, then 0, then −1. (+2/+1) lies 6.07 eV above the valence-band top and 3.40 eV below the conduction-band bottom. (+1/0) lies 8.47 eV above the valence-band top and 1.00 eV below the conduction-band bottom. (0/−1) lies 8.89 eV above the valence-band top and 0.57 eV below the conduction-band bottom.", "At a charge of +2, it has 6 F at 2.00 Å, where Mg had 6 F at 1.99 Å. At a charge of +1, with one unpaired electron and 76% of the atoms' spin on one Hf, it has 6 F at 2.03 to 2.12 Å, where Mg had 6 F at 1.99 Å. At a charge of 0, with two unpaired electrons and 68% of the atoms' spin on one Hf, it has 6 F at 2.11 to 2.25 Å, where Mg had 6 F at 1.99 Å. At a charge of −1, with one unpaired electron and 66% of the atoms' spin on one Hf, it has 6 F at 2.02 to 2.38 Å, where Mg had 6 F at 1.99 Å, and lies 0.4 Å off the site, and one F atom has moved 2.2 Å off its site.", "The defect's own relaxation in HSE06 gained 0.01 eV at +2, 0.01 eV at +1, 0.00 eV at 0, 0.02 eV at −1 and 0.02 eV at −2.", "At a charge of +1 the defect can capture a hole from the valence-band top, which frees 6.07 eV. The atoms then move, by 1.8 amu^½ Å in mass-weighted distance, and give 1.62 eV to phonons, so the emission peaks at 4.45 eV. Of that relaxation, 0.69 eV is the correction for the cell's size, mostly for the ions' polarisation beyond it. The motion and its forces are only those within the cell. By the forces that set off that motion, the phonons' mean energy is 63 meV, and so the Huang–Rhys factor is 26. That makes the band 0.75 eV wide at half its height in the cold, and 0.82 eV at 300 K. The two states' parabolas cross 3.1 eV up, which is the classical barrier to capture without light. Any error in HSE06's gap passes into these energies. Stiff modes rule the phonons' mean energy, so the Huang–Rhys factor is a lower bound. This isn't the light of a transition within Hf's own d or f shells, which wasn't calculated. This hybrid's light, as it's calculated here, wasn't checked against measurement.", "Where Hf has a partly filled d or f shell, its levels are less sure, since its starting structures and spins come from semilocal functionals, and a hybrid too can misplace such a shell.", "HSE06 often makes so wide a gap too narrow, by a few tenths of an eV or, in the widest, by over 2 eV, so levels may lie further from one edge or both than is given, and one just inside the true gap may be missed."], "on DD-RSH-CAM": ["Our DFT code then relaxed the perfect cell and nine of the defect's structures in DD-RSH-CAM, on the same lattice. The perfect cell's atoms moved by up to 0.01 Å, which gained 0.03 eV, and the defect's structures were given the same moves beforehand. The valence-band top and the gap of 14.21 eV are DD-RSH-CAM's by our DFT code for the crystal's own cell, whose atoms were relaxed likewise, but on a k-mesh and with its symmetry kept. That widened the gap by 0.01 eV. DD-RSH-CAM's share of exact exchange falls from 100% at short range to 51% at long range, which is the inverse of the crystal's electronic permittivity, and is half way between at 0.3 Å.", "At each structure's end our DFT code searched for a lower electronic state, with the net spin free. The atoms were held in that search, so it can miss a state that is lower only once they have moved. For the states that count it found none more than 0.03 eV lower.", "At a charge of 0 the defect was also relaxed from the structure and spin that it has in HSE06, which gave no clearly lower state that it holds tightly. At a charge of −1 the defect was also relaxed from the structure and spin that it has in HSE06, which gave no clearly lower state that it holds tightly.", "With r²SCAN, VASP also relaxed the states that are stable or nearly so in a larger supercell, of 192 atoms whose images lie 13.1 Å apart, and corrected them likewise. That changed their energies by +0.15 eV at +2, 0.00 eV at +1, −0.04 eV at 0 and −0.01 eV at −1. DD-RSH-CAM wasn't run in that cell, and its energies at those charges are given the same changes. A still larger cell might move a level by up to as much again, either way. Any other charge takes the change of the nearest one that was repeated.", "As the Fermi level rises through the gap, the defect's charge goes from +2 to +1, then 0, then −1, then −2. (+2/+1) lies 9.30 eV above the valence-band top and 4.91 eV below the conduction-band bottom. (+1/0) lies 11.85 eV above the valence-band top and 2.36 eV below the conduction-band bottom. (0/−1) lies 12.57 eV above the valence-band top and 1.65 eV below the conduction-band bottom. (−1/−2) lies 13.59 eV above the valence-band top and 0.62 eV below the conduction-band bottom.", "That puts (+2/+1) 3.40 eV, (+1/0) 1.08 eV and (0/−1) 0.49 eV below HSE06's conduction-band bottom.", "At a charge of +2, it has 6 F at 1.99 Å, where Mg had 6 F at 1.99 Å. At a charge of +1, with one unpaired electron and 78% of the atoms' spin on one Hf, it has 6 F at 2.03 to 2.12 Å, where Mg had 6 F at 1.99 Å. At a charge of 0, with two unpaired electrons and 75% of the atoms' spin on one Hf, it has 6 F at 2.14 to 2.25 Å, where Mg had 6 F at 1.99 Å. At a charge of −1, with one unpaired electron and 70% of the atoms' spin on one Hf, it has 6 F at 1.99 to 2.35 Å, where Mg had 6 F at 1.99 Å, and lies 0.4 Å off the site, and one F atom has moved 2.3 Å off its site. At a charge of −2, with two unpaired electrons and 69% of the atoms' spin on one Hf, it has 6 F at 2.16 to 2.47 Å, where Mg had 6 F at 1.99 Å, and lies 0.5 Å off the site, and one F atom has moved 2.3 Å off its site.", "The defect's own relaxation in DD-RSH-CAM gained 0.02 eV at +2, 0.02 eV at +1, 0.08 eV at 0, 0.08 eV at −1 and 0.08 eV at −2.", "At a charge of +1 the defect can capture a hole from the valence-band top, which frees 9.30 eV. The atoms then move, by 1.8 amu^½ Å in mass-weighted distance, and give 1.79 eV to phonons, so the emission peaks at 7.51 eV. Of that relaxation, 0.74 eV is the correction for the cell's size, mostly for the ions' polarisation beyond it. The motion and its forces are only those within the cell. By the forces that set off that motion, the phonons' mean energy is 64 meV, and so the Huang–Rhys factor is 28. That makes the band 0.80 eV wide at half its height in the cold, and 0.87 eV at 300 K. The two states' parabolas cross 7.9 eV up, which is the classical barrier to capture without light. Any error in DD-RSH-CAM's gap passes into these energies. Stiff modes rule the phonons' mean energy, so the Huang–Rhys factor is a lower bound. This isn't the light of a transition within Hf's own d or f shells, which wasn't calculated. This hybrid's light, as it's calculated here, wasn't checked against measurement.", "Where Hf has a partly filled d or f shell, its levels are less sure, since its starting structures and spins come from semilocal functionals, and a hybrid too can misplace such a shell.", "In our tests on seven alkali halides, DD-RSH-CAM's gap was within 0.45 eV of the measured one in five, and 0.8 and 1.3 eV too wide in the two fluorides. So this gap may be too wide, and levels may lie nearer one edge or both than is given."]}, "run_times": ["HSE06 single point, with a search for lower states, in our DFT code, 2 runs (78 atoms): 170 to 225 s each on 8 vCPUs (AMD EPYC, Intel Xeon).", "HSE06 relaxation, with a search for lower states, in our DFT code, 9 runs (78 atoms): 119 to 3,763 s each on 8 vCPUs (AMD EPYC, Intel Xeon).", "HSE06 band edges of the host in our DFT code (6 atoms): 5 s on 16 vCPUs (AMD EPYC).", "HSE06 relaxation of the host's own cell in our DFT code (6 atoms): 10 s on 8 vCPUs (AMD EPYC).", "HSE06 band edges of the host in our DFT code (6 atoms): 11 s on 8 vCPUs (AMD EPYC).", "DD-RSH-CAM single point, with a search for lower states, in our DFT code, 2 runs (78 atoms): 348 to 546 s each on 8 vCPUs (AMD EPYC, Intel Xeon).", "DD-RSH-CAM relaxation, with a search for lower states, in our DFT code, 10 runs (78 atoms): 270 to 13,660 s each on 8 vCPUs (AMD EPYC, Intel Xeon).", "DD-RSH-CAM band edges of the host in our DFT code (6 atoms): 10 s on 16 vCPUs (AMD EPYC).", "DD-RSH-CAM relaxation of the host's own cell in our DFT code (6 atoms): 80 s on 8 vCPUs (Intel Xeon).", "DD-RSH-CAM band edges of the host in our DFT code (6 atoms): 14 s on 8 vCPUs (AMD EPYC).", "HSE06 single point of a reference in our DFT code, 2 runs (2 atoms): 24 to 61 s each on 8 vCPUs (AMD EPYC).", "r²SCAN single point, with a search for lower states, in our DFT code, 5 runs (78 atoms): 30 to 277 s each on 8 vCPUs (AMD EPYC, Intel Xeon).", "r²SCAN single point of a reference in our DFT code, 2 runs (2 atoms): 4 to 6 s each on 8 vCPUs (AMD EPYC).", "G₀W₀ of the host in our DFT code (6 atoms): 6 s on 16 vCPUs (AMD EPYC).", "G₀W₀ of a doped supercell in our DFT code (78 atoms): 81 s on 16 vCPUs (AMD EPYC)."]}